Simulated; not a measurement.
{"formula": "Y8Sb3AsTe4", "space_group": "R-3m", "property": "plasma frequency and Fermi velocity", "method": {"name": "r²SCAN+rVV10", "program": "The DFT code and BoltzTraP2 26.3.1", "known_error": "In our tests on 28 metals, its plasma frequencies missed the measured ones by 13% in the median and were mostly too high, most of all in the magnets Fe and FeSn, at 1.7 and 2.6 times the measured."}, "notes": ["BoltzTraP2 interpolated the bands from 2496 irreducible k-points. The sums over the Fermi surface are at 300 K, without spin–orbit coupling. The plasma frequency is Drude's, unscreened. All electrons are taken to have one mean free path λ, which isn't calculated. Correlations that make electrons heavier are left out."], "values": {"plasma_frequency_eV": 3.85, "rms_fermi_velocity_1e5_m_per_s": 6.33, "resistivity_times_mean_free_path_1e-16_ohm_m2": 22.1, "lowest_plasma_frequency_eV": 3.55, "highest_plasma_frequency_eV": 3.99, "resistivity_times_mean_free_path_along_best_axis_1e-16_ohm_m2": 20.6, "resistivity_times_mean_free_path_along_worst_axis_1e-16_ohm_m2": 25.6}, "structure": {"cell": {"a": 8.636, "c": 21.301}, "sites": [["Y", "6c", 0, 0, 0.2462], ["Y", "18h", 0.1608, 0.8392, 0.5768], ["Sb", "9d", 0.5, 0, 0.5], ["As", "3b", 0, 0, 0.5], ["Te", "3a", 0, 0, 0], ["Te", "9e", 0.5, 0, 0]], "relaxed_in": "r²SCAN+rVV10", "starting_structure": "a calculated one from the Alexandria database"}, "ground_state": {"method": "r²SCAN+rVV10", "program": "dft", "energy_above_hull_meV_per_atom": 12, "magnetic_order": "none"}, "notes_on_the_results": {"notes": ["The plasma frequency is 3.99 eV in the ab plane and 3.55 along c, with a root mean square of 3.85. On their own k-mesh, these sums have 0.41 states per eV and atom at the Fermi level.", "The resistivity times λ is 20.6 × 10⁻¹⁶ Ω m² in the ab plane and 25.6 along c, with a harmonic mean of 22.1."]}, "run_times": {"this_property": ["r²SCAN+rVV10 single point with band energies, 12 runs (16 atoms, 5×5×5 k-mesh): from 12 s (bands at 32 k-points) to 2.2 min (bands at 1,248 k-points) on 16 vCPUs (AMD EPYC), summing to 9.8 min.", "BoltzTraP2, band interpolation and Boltzmann transport, 6 runs (16 atoms, 6 bands): from 3 s (32 irreducible k-points) to 40 s (2,496 irreducible k-points) on 4 vCPUs (Intel Xeon), summing to 63 s.", "Together these used 2.7 vCPU-hours."]}}